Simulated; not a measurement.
{"formula": "Ni8Si", "space_group": "I4/mmm", "property": "electric field gradients and quadrupole couplings", "method": {"name": "r²SCAN", "program": "our DFT code", "known_error": "In our tests on 74 crystals, none a known magnet or with a U, 83 quadrupole couplings lay typically 10% from the measured ones, but small ones can be far off, and in four salts with nearly degenerate d orbitals Fe's Mössbauer splittings were mostly 1.6 to 3 times too large."}, "notes": ["The gradients are for atoms at rest. Vzz is the tensor's principal value of largest size. A coupling is the size of eQVzz/h, for the isotope's tabulated quadrupole moment Q (Stone, IAEA, INDC(NDS)-0833, 2021). A site's number counts its element's sites in the structure's order.", "The gradients are those of the magnetic state, whose order, uneven filling of the orbitals or slight distortion can give a site a gradient or an asymmetry that the structure's symmetry forbids. Where it makes a site's atoms differ, the largest is given. An NQR line leaves out the hyperfine field of that order, which would split it.", "The remaining notes are on the crystal's structure and ground state.", "r²SCAN can give a metal moments that are too large, or that the real one lacks, and can choose the wrong order."], "caution": "Some of these results are doubtful; see the notes after them.", "structure": {"cell": {"a": 7.351, "c": 3.488}, "sites": [["Ni", "8h", 0.3357, 0.3357, 0], ["Ni", "8i", 0.3322, 0, 0], ["Si", "2a", 0, 0, 0]], "relaxed_in": "r²SCAN", "starting_structure": "a calculated one from the Alexandria database"}, "values": {"sites": {"Ni1": {"Vzz_1e21_V_per_m2": -0.15, "asymmetry": 0.11, "Vzz_axis": "along c", "isotope": "61Ni", "quadrupole_coupling_size_MHz": 0.583, "highest_NQR_line_MHz": 0.292}, "Ni2": {"Vzz_1e21_V_per_m2": 0.21, "asymmetry": 0.19, "Vzz_axis": "at right angles to c (towards a neighbouring Ni)", "isotope": "61Ni", "quadrupole_coupling_size_MHz": 0.805, "highest_NQR_line_MHz": 0.405}, "Si": {"Vzz_1e21_V_per_m2": 0.05, "asymmetry": 0.0}}}, "ground_state": {"method": "r²SCAN", "program": "our DFT code", "energy_above_hull_meV_per_atom": 27, "magnetic_order": "ferromagnetic"}, "notes_on_the_results": {"notes": ["At Ni1, a coarser mesh of k-points changes the gradient by 12%.", "By Löwdin's projections, Ni1's d orbitals hold 8.84 electrons, and dxy + dx²−y² − (dxz + dyz)/2 − dz² is −0.02, with z along the axis of Vzz; Ni2's d orbitals hold 8.83 electrons, and dxy + dx²−y² − (dxz + dyz)/2 − dz² is 0.00, with z along the axis of Vzz. These counts move charge from anions to cations, so they compare only between sites with like neighbours, and to about 0.03 electron. A positive imbalance makes Vzz more positive, but uneven p orbitals, which aren't counted, often outweigh it.", "The gradient at Ni1 and Ni2 is less sure than the known error says. In our repeats of gradients over 0.3 × 10²¹ V/m² that passed our other checks, our DFT code's and VASP's sizes differed by over a quarter at 17 of 48 sites of Ni and 12 of 44 of Ir, against 4% of all others.", "At Si, a coarser mesh of k-points may change the gradient by up to a quarter, or by 0.04 × 10²¹ V/m² where it is small."]}, "run_times": {"this_property": ["Our DFT code, r²SCAN single point with electric field gradients, 2 runs (9 atoms, spin-polarised): 45 s (2,187 k-points) and 61 s (3,993 k-points) on 16 vCPUs (AMD EPYC).", "Our DFT code, r²SCAN single point (9 atoms, 1,296 k-points, spin-polarised): 39 s on 16 vCPUs (AMD EPYC).", "Together these used 39 vCPU-minutes."]}}